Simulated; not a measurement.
{"formula": "HgGa4As4S", "space_group": "R3m", "property": "Pockels effect", "method": {"name": "r²SCAN perturbation theory for χ⁽²⁾, the Raman tensors, the Born charges and the vibrations at Γ, in a clamped cell at 0 K and at low optical frequency", "program": "The DFT code, with our own scripts for combining those by Veithen, Gonze and Ghosez's formula", "known_error": "The error of these figures isn't known, since our tests against measurement counted no such run."}, "notes": ["The values leave out spin–orbit coupling."], "caution": "Some of these results are doubtful; see the notes after them.", "values": {"largest_r_pm_per_V": null, "largest_n3r_pm_per_V": null, "largest_n3r_over_the_permittivity_along_the_field_pm_per_V": null}, "structure": {"cell": {"a": 4.024, "c": 49.834}, "sites": [["Hg", "3a", 0, 0, 0], ["Ga", "3a", 0, 0, 0.1982], ["Ga", "3a", 0, 0, 0.4004], ["Ga", "3a", 0, 0, 0.5968], ["Ga", "3a", 0, 0, 0.7993], ["As", "3a", 0, 0, 0.0511], ["As", "3a", 0, 0, 0.2475], ["As", "3a", 0, 0, 0.4497], ["As", "3a", 0, 0, 0.8486], ["S", "3a", 0, 0, 0.6426]], "relaxed_in": "r²SCAN", "starting_structure": "a calculated one, made by putting other elements into a structure from the Materials Project or the Crystallography Open Database and relaxing it with the learned potential PET-OMat"}, "ground_state": {"method": "r²SCAN", "program": "dft", "energy_above_hull_meV_per_atom": 13, "magnetic_order": "none"}, "notes_on_the_results": {"notes": ["This run failed a check, so its figures are only in these notes, as calculated, and aren't given as values. In r²SCAN the least direct gap is only 0.68 eV, under our limit of 0.7 eV, below which a response of third order depends strongly on the gap, and may not be converged.", "The electrons' response keeps r²SCAN's own gap, which is about 0.7 eV on its k-mesh, though a mesh can miss the band edges. The cell is clamped, as above its acoustic resonances, so the part that a piezoelectric strain adds is left out.", "r in pm/V, with its electrons' and its ions' parts in brackets, and x along a and z along c: r₅₁ = +3.74 (+2.74, +1.00), r₂₂ = +3.32 (+2.98, +0.35), r₃₃ = −2.49 (−3.78, +1.29), r₁₃ = +2.34 (+2.79, −0.44), and symmetry gives the rest.", "The largest coefficient for any polarisation of the light and direction of the field is 5.84 pm/V, for light polarised at θ = 60° from z and φ = −30° from x, and a field at θ = 79° from z and φ = −30° from x. The clamped permittivity along that field is 15.4.", "Of that coefficient, taken as positive, the electrons give +4.74 pm/V and the ions +1.11. The ions' largest parts come from the vibrations at 26 cm⁻¹ (+1.65 pm/V, with its kinetic energy 68% on Hg, 15% on As and 14% on Ga), 262 cm⁻¹ (−1.24 pm/V, with 51% on Ga and 49% on As) and 183 cm⁻¹ (+0.65 pm/V, with 92% on S).", "The electrons' refractive index n at low frequency is 3.343 for light polarised across c and 3.370 along it. A field E changes the refractive index n by −n³rE/2.", "The product n³r reaches 220 pm/V, for about the same light and field as r.", "The ratio of n³r to the clamped permittivity along the field reaches 14.3 pm/V, for about the same light and field as r.", "The remaining notes are on the crystal's structure and ground state.", "Without spin–orbit coupling, a narrow gap in r²SCAN of a compound of Sb, Te, Hg or Tl can be too wide as well as too narrow."]}, "run_times": {"this_property": ["r²SCAN DFPT Raman tensors and χ⁽²⁾ with their ground state (10 atoms, 49 k-points, 1,323-point k-mesh for the density and further k-points of its own for the field's response): 29 min on 16 vCPUs (AMD EPYC).", "r²SCAN DFPT Γ-point phonons, permittivity and Born charges with their ground state (10 atoms, 196 k-points, further k-points of its own for the field's response): 2.8 min on 16 vCPUs (AMD EPYC).", "Together these used 8.5 vCPU-hours."]}}